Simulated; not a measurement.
{"formula": "Mg2Al4Si5O18", "space_group": "Cccm", "property": "point defect", "of": {"defect": "Mg on Al's site", "site": ["Al", "8k", 0.25, 0.25, 0.25]}, "method": {"name": "HSE06 supercell at one k-point, with the atoms held where r²SCAN left them after a search in PBEsol, and corrected for its size", "program": "VASP 6.6.1, with our DFT code for the band gap and the permittivities, and pydefect 0.10.1 for the correction", "known_error": "This sort of defect wasn't checked systematically, but donors' levels deeper than 0.1 eV were 0.3 eV from measured ones on average, and anion vacancies' 0.5 eV; it binds localised holes less deeply than our study in r²SCAN, by up to 2 eV in the widest gaps."}, "notes": ["Only the nearest neighbours are listed, so longer bonds may be left out.", "The remaining notes are on the crystal's structure and ground state.", "The gap in r²SCAN is typically 20 to 30% too narrow, by our tests."], "caution": "Some of these results are doubtful; see the notes after them.", "values": {"host_band_gap_eV": 6.72, "stable_charges": [0, -1], "further_charges_may_be_stable": true, "transition_levels": [{"charges": "0/-1", "above_valence_band_eV": 0.93, "below_conduction_band_eV": 5.79}]}, "structure": {"cell": {"a": 9.721, "b": 17.09, "c": 9.37}, "sites": [["Mg", "8h", 0, 0.1624, 0.25], ["Al", "8k", 0.25, 0.25, 0.25], ["Al", "8l", 0.1916, 0.0508, 0], ["Si", "4a", 0, 0, 0.25], ["Si", "8l", 0.0781, 0.3071, 0], ["Si", "8l", 0.2381, 0.6355, 0], ["O", "8l", 0.0797, 0.6648, 0], ["O", "8l", 0.1851, 0.3774, 0], ["O", "8l", 0.2499, 0.5435, 0], ["O", "16m", 0.0836, 0.0625, 0.1511], ["O", "16m", 0.1028, 0.2524, 0.1413], ["O", "16m", 0.189, 0.1737, 0.3584]], "relaxed_in": "r²SCAN", "starting_structure": "a calculated one from the Materials Project"}, "ground_state": {"method": "r²SCAN", "program": "our DFT code", "energy_above_hull_meV_per_atom": 0, "magnetic_order": "none"}, "notes_on_the_results": {"notes": ["Charges from +1 to −1 were calculated, in a supercell of 116 atoms whose images lie 9.7 Å apart. There, at one mean-value k-point, away from Γ, VASP relaxed eight defect structures with PBEsol, and then, with r²SCAN, the best at each charge that the defect held. A relaxation stops, often at its first step in the second functional, once it is predicted to gain under 4 meV more in the first or 8 meV in the second, and that gain is counted. One that runs out of steps may have up to 50 meV left. The size correction (after Kumagai and Oba) uses a static permittivity of 4.4 to 5.0 by axis. Of two sites it is on the one that is lowest at a charge of −1, by 0.96 eV in PBEsol. Its other charges were started only there, and on another site its levels may differ.", "VASP then ran HSE06 on two of the defect's structures and on the perfect cell, with the atoms held. Those are the states that were stable in r²SCAN or might become so, and the hybrid hasn't tested any other charge. The valence-band top is the perfect cell's highest level, moved by r²SCAN's step from its k-point to the true top, and the gap of 6.7 eV is HSE06's by our DFT code.", "As the Fermi level rises through the gap, the defect's charge goes from 0 to −1. (0/−1) lies 0.93 eV above the valence-band top and 5.79 eV below the conduction-band bottom. No positive state was found to be stable in the gap (but no starting structure put a second hole into the first one's distortion).", "Counting from the valence-band top, the study from r²SCAN's energies, in the same gap, has (0/−1) at 2.12 eV. That study's energy at a charge of 0 isn't plain r²SCAN's, whose self-interaction tends to spread a carrier. The trapped hole's energy is taken from its orbital, as calculated in the same structure without that carrier.", "At a charge of −1, it has 4 O at 1.93 Å, where Al had 4 O at 1.76 Å. At a charge of 0, with one unpaired electron and 73% of the atoms' spin on one O, it has 4 O at 1.90 to 2.09 Å, where Al had 4 O at 1.76 Å.", "With self-interaction taken out, the study in r²SCAN traps a hole 2.12 eV from the valence-band top, at a charge of 0. Methods can differ by half an eV or more on such a carrier, even on one structure.", "HSE06 often makes so wide a gap too narrow, by a few tenths of an eV or, in the widest, by over 2 eV, so levels may lie further from one edge or both than is given, and one just inside the true gap may be missed.", "The remaining notes are on the crystal's structure and ground state.", "Learned potentials relaxed some other structures of this formula and put them higher, and DFT didn't calculate them, so one may still be lower."]}, "run_times": {"this_property": ["Our DFT code, r²SCAN single point (58 atoms, 16 k-points): 33 s on 4 vCPUs (AMD EPYC).", "Our DFT code, HSE06 single point with band energies (58 atoms, 8 k-points, bands at 1 k-point): 2.2 min on 32 vCPUs (AMD EPYC).", "Our DFT code, r²SCAN single point with band energies (58 atoms, 3×3×3 k-mesh, bands at 4 k-points): 15 s on 16 vCPUs (AMD EPYC).", "Our DFT code, r²SCAN DFPT Γ-point phonons, permittivity and Born charges with their ground state (58 atoms, 16 k-points, further k-points of its own for the field's response): 4.8 min on 16 vCPUs (AMD EPYC).", "pydefect, finite-size charge corrections, 16 runs: 2 to 4 s each on 4 vCPUs, summing to 48 s.", "Its runs, timed or not, include those on the perfect crystal, and the semilocal search for the defect's structures."]}}